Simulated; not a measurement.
{"formula": "CsAg(NO3)2", "space_group": "C2/m", "property": "Seebeck coefficient against doping and temperature", "of": {"carriers": "holes"}, "method": {"name": "Boltzmann equation at a constant relaxation time, on r²SCAN's bands with spin–orbit coupling", "program": "The DFT code and BoltzTraP2 26.3.1", "known_error": "In our only tests with gaps over 1 eV in r²SCAN, on three oxides and TiCoSb, whose gaps reach 2.2 eV, it fell short of all 14 measured coefficients, typically by a third. Our checks add no k-points between the lines that a note describes, so a value can occasionally be off by several times what they show, above all where many bands cross near an edge, as in a supercell."}, "notes": ["Each mass is that of one parabolic band with as many holes and the same conductivity or Seebeck coefficient.", "While one sign of carrier conducts, the coefficient depends on how the relaxation time changes with energy, and not on its length. The second set of values has scattering in proportion to the density of states, which in doped crystals missed measurements by more, nearly always falling short, and sometimes had the wrong sign.", "Doping only moves the Fermi level in the static crystal's bands, which is crude at 10²¹ per cm³. Phonon drag and polarons are left out, and whether the crystal can be so doped or so heated isn't calculated.", "The remaining notes are on the crystal's structure and ground state.", "r²SCAN puts Cu's and Ag's filled d levels too high, so such a compound's gap is typically 0.8 to 1.5 eV too narrow, and can close."], "caution": "Some of these results are doubtful; see the notes after them.", "structure": {"cell": {"a": 20.633, "b": 5.572, "c": 5.496, "beta": 96.13}, "sites": [["Cs", "4i", 0.0905, 0, 0.286], ["Ag", "4i", 0.3213, 0, 0.1796], ["N", "4i", 0.2597, 0, 0.6617], ["N", "4i", 0.4611, 0, 0.2344], ["O", "4i", 0.2186, 0, 0.8127], ["O", "4i", 0.2408, 0, 0.436], ["O", "4i", 0.3196, 0, 0.7322], ["O", "4i", 0.4786, 0, 0.7414], ["O", "8j", 0.0702, 0.3051, 0.7781]], "relaxed_in": "r²SCAN", "starting_structure": "a calculated one from the Materials Project"}, "values": {"net_doping_per_cm3": [1e+18, 1e+19, 1e+20, 1e+21], "seebeck_coefficient_microvolt_per_K": {"300 K": [797, 598, 400, 197], "600 K": [832, 633, 434, 234], "900 K": [851, 653, 454, 254]}, "seebeck_coefficient_with_scattering_by_density_of_states_microvolt_per_K": {"300 K": [790, 591, 392, 188], "600 K": [825, 626, 428, 227], "900 K": [848, 650, 451, 251]}, "seebeck_coefficient_by_axis_microvolt_per_K": {"best conducting": {"300 K": [792, 594, 395, 191], "600 K": [821, 623, 424, 222], "900 K": [842, 643, 445, 244]}, "second": {"300 K": [851, 652, 455, 264], "600 K": [900, 701, 502, 302], "900 K": [899, 700, 501, 300]}, "third": {"300 K": [846, 648, 449, 244], "600 K": [868, 670, 471, 269], "900 K": [873, 675, 476, 275]}}, "conductivity_over_relaxation_time_1e18_per_ohm_m_s": {"300 K": [0.0026, 0.026, 0.26, 2.5], "600 K": [0.0019, 0.019, 0.19, 1.8], "900 K": [0.0014, 0.014, 0.14, 1.4]}, "conductivity_over_relaxation_time_by_axis_1e18_per_ohm_m_s": {"best conducting": {"300 K": [0.0072, 0.072, 0.71, 6.9], "600 K": [0.0049, 0.049, 0.49, 4.6], "900 K": [0.0036, 0.036, 0.35, 3.4]}, "second": {"300 K": [0.00056, 0.0056, 0.056, 0.58], "600 K": [0.00071, 0.0071, 0.071, 0.73], "900 K": [0.00071, 0.0071, 0.071, 0.71]}, "third": {"300 K": [4.2e-05, 0.00042, 0.0042, 0.045], "600 K": [4.4e-05, 0.00044, 0.0044, 0.044], "900 K": [3.8e-05, 0.00038, 0.0038, 0.037]}}, "fermi_level_below_the_valence_band_top_eV": {"300 K": [-0.19, -0.13, -0.07, -0.01], "600 K": [-0.42, -0.31, -0.19, -0.06], "900 K": [-0.67, -0.49, -0.31, -0.13]}, "conductivity_mass_in_electron_masses": {"300 K": [11, 11, 11, 11], "600 K": [15, 15, 15, 16], "900 K": [20, 20, 20, 21]}, "seebeck_mass_in_electron_masses": {"300 K": [10, 10, 10, 9.4], "600 K": [6.8, 6.8, 6.8, 6.4], "900 K": [5.3, 5.3, 5.3, 5.0]}, "highest_power_factor_over_relaxation_time_1e10_W_per_m_K2_s": {"300 K": 9.8, "600 K": 9.9, "900 K": 8.8}, "doping_at_that_power_factor_per_cm3": {"300 K": 1e+21, "600 K": 1e+21, "900 K": 1e+21}, "seebeck_coefficient_at_that_power_factor_microvolt_per_K": {"300 K": 197, "600 K": 234, "900 K": 254}, "gap_of_these_bands_eV": 3.01}, "ground_state": {"method": "r²SCAN", "program": "dft", "energy_above_hull_meV_per_atom": 0, "magnetic_order": "none"}, "notes_on_the_results": {"notes": ["The holes are so heavy that they may hop rather than move in bands, which the calculation assumes.", "The bands have a gap of 3.01 eV, against a gap of 3.04 eV without spin–orbit coupling.", "Within 0.3 eV of their top, the valence bands have maxima at the zone-boundary point k = (0.5, 0.5, 0) (one valley, shared by 2 bands), at Γ (one valley, 0.10 eV lower), at the zone-boundary point k = (1, 0, 0) (one valley, 0.16 eV lower) and at the zone-boundary point k = (1, 0, −0.5) (one valley, 0.25 eV lower). Here k is in the reciprocal axes of the conventional cell. Valleys with a barrier of under 15 meV between them count as one. Where two bands cross, the interpolation can make the crossing look like a valley.", "The sums count the calculated bands' states within 1.2 eV of the band edges, with BoltzTraP2's limit on the Fermi function's argument (fd._FD_XMAX) set to 60. For the second set, our script finds the mean squared velocity at each energy in bins of 0.005 meV, on up to eight randomly shifted k-meshes.", "BoltzTraP2 interpolated the bands from 1,012 k-points that symmetry leaves distinct, and misses further points near the edges by about 1 meV. The crystal's lattice planes lie up to 10.3 Å apart, so each k-point near a band edge was put on a line of 16 across the zone, at right angles to those planes. As a check, the sums were repeated with lines of half as many, and with a Fourier series that is smoother from one line to the next, each time with other random shifts. That changes the given tables of Seebeck coefficients and conductivities by 4% or less, with a coefficient's size taken as at least 86 μV/K and at most 500.", "The values without an axis are for grains of all orientations side by side. In so low a symmetry the axes are the conductivity's principal ones, which are found anew at each doping and temperature. It can conduct under 5% as well along the third as it does at best, so the coefficient there is of little use.", "The highest power factor is sought among the dopings of 10¹⁷ to 10²¹ per cm³ that give the coefficient the carriers' own sign, and leave the Fermi level within 0.5 eV of the gap. At 300, 600 and 900 K it is still rising at one of those limits."]}, "run_times": {"this_property": ["r²SCAN+SOC single point with band energies, 2 runs (20 atoms, 36 k-points): 25 s (bands at 40 k-points) and 35 s (bands at 73 k-points) on 16 vCPUs (AMD EPYC).", "r²SCAN+SOC single point with band energies, 4 runs (20 atoms, 36 k-points): from 57 s to 2.8 min (both of those: bands at 232 k-points) on 16 vCPUs, summing to 6.6 min.", "BoltzTraP2, band interpolation and Boltzmann transport, 3 runs (20 atoms, 13 bands): from 15 s (510 irreducible k-points) to 21 s (1,012 irreducible k-points) on 4 vCPUs (AMD EPYC), summing to 57 s.", "BoltzTraP2, band interpolation and search for valleys (20 atoms, 13 bands, 89 irreducible k-points): 2 s on 4 vCPUs (Intel Xeon).", "Together these used 2.1 vCPU-hours."]}}